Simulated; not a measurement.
{"formula": "Pt2MnAl", "space_group": "P4/mmm", "property": "electric field gradients and quadrupole couplings", "method": {"name": "r²SCAN", "program": "dft", "known_error": "These runs use the DFT code's usual PAW data, as the ground state did."}, "notes": ["The gradients are for atoms at rest. Vzz is the tensor's principal value of largest size. A coupling is the size of eQVzz/h, for the isotope's tabulated quadrupole moment Q (Stone, IAEA, INDC(NDS)-0833, 2021).", "Spin–orbit coupling is left out, which can move the gradients at and beside Pt. In our tests it moved some heavy elements' by next to nothing, and Bi's in Bi₂Se₃ by over half.", "We haven't compared a gradient at Pt with measurement, so the known error doesn't cover it.", "The gradients are those of the magnetic state, whose order, uneven filling of the orbitals or slight distortion can give a site a gradient or an asymmetry that the structure's symmetry forbids. Where it makes a site's atoms differ, the largest is given. An NQR line leaves out the hyperfine field of that order, which would split it.", "The remaining notes are on the crystal's structure and ground state.", "r²SCAN can give a metal moments that are too large, or that the real one lacks, and can choose the wrong order."], "caution": "Some of these results are doubtful; see the notes after them.", "values": {"sites": {"Pt": {"Vzz_1e21_V_per_m2": -13.3, "asymmetry": 0.67, "Vzz_axis": "at right angles to c"}, "Mn": {"Vzz_1e21_V_per_m2": -3.31, "asymmetry": 0.0, "isotope": "55Mn", "quadrupole_coupling_size_MHz": 26.4, "highest_NQR_line_MHz": 7.91}, "Al": {"Vzz_1e21_V_per_m2": 0.02}}}, "structure": {"cell": {"a": 4.019, "c": 3.591}, "sites": [["Pt", "2e", 0, 0.5, 0.5], ["Mn", "1a", 0, 0, 0], ["Al", "1c", 0.5, 0.5, 0]], "relaxed_in": "r²SCAN", "starting_structure": "a calculated one from the Open Quantum Materials Database"}, "ground_state": {"method": "r²SCAN", "program": "dft", "energy_above_hull_meV_per_atom": 20, "magnetic_order": "antiferromagnetic"}, "notes_on_the_results": {"notes": ["By Löwdin's projections in the DFT code, Pt's d orbitals hold 9.04 electrons, and dxy + dx²−y² − (dxz + dyz)/2 − dz² is −0.01, with z along the axis of Vzz. These counts move charge from anions to cations, so they compare only between sites with like neighbours, and to about 0.03 electron. A positive imbalance makes Vzz more positive, but uneven p orbitals, which aren't counted, often outweigh it.", "The gradient at Pt is what is left of large parts that cancel.", "At Mn and Al, a coarser mesh of k-points may change the gradient by up to a quarter, or by 0.04 × 10²¹ V/m² where it is small.", "At Al the asymmetry comes out as 0.00, and 27Al's coupling and highest NQR line as 0.056 and 0.017 MHz. Only Vzz is given as a value, and it shows only that the gradient is near zero, since in a metal so small a one may be mostly the k-mesh's noise."]}, "run_times": {"this_property": ["r²SCAN single point with electric field gradients (8 atoms, 3,200 k-points, spin-polarised): 86 s on 16 vCPUs (Intel Xeon).", "r²SCAN single point with electric field gradients on a coarser k-mesh as a check (8 atoms, 1,536 k-points, spin-polarised): 2.1 min on 4 vCPUs (Intel Xeon).", "r²SCAN single point (8 atoms, 720 k-points, spin-polarised): 94 s on 4 vCPUs (Intel Xeon).", "Together these used 37 vCPU-minutes."]}}